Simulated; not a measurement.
{"formula": "Na4Sc3CrSe8", "space_group": "R-3m", "property": "magnetic ground state among collinear orders", "method": {"name": "r²SCAN", "program": "dft", "known_error": "On insulators without a U in our tests, it told rightly whether a magnet has a net moment or is an antiferromagnet in 124 of 135, missed measured ordered moments by 0.4 μB on average, and gave an order to 9 of 22 that really have none. Its competing phases and elements may have used any of our builds. Put on one zero, their energies agreed within 0.13 meV per atom in nine of ten, but about one magnetic run in fifty ended in another state."}, "notes": ["The moments are spins alone, and a site's is that within a sphere whose radius is about 0.4 of its atom's shortest bond.", "A label such as Se2 counts that element's sites, in the structure's order."], "caution": "Some of these results are doubtful; see the notes after them.", "structure": {"cell": {"a": 7.767, "c": 20.613}, "sites": [["Na", "3a", 0, 0, 0], ["Na", "9e", 0.5, 0, 0], ["Sc", "9d", 0.5, 0, 0.5], ["Cr", "3b", 0, 0, 0.5], ["Se", "6c", 0, 0, 0.2402], ["Se", "18h", 0.161, 0.839, 0.5715]], "relaxed_in": "r²SCAN", "starting_structure": "a calculated one from the Alexandria database"}, "values": {"magnetic_order": "antiferromagnetic", "kind_of_order_is_decided_in_this_method": true, "net_moment_μB_per_formula_unit": 0.0, "site_moments_μB": {"Cr": [2.99, -2.99], "Se2": [0.03, -0.03]}, "list_of_orders": [{"order": "the ground state's order (spins opposed in 2/3 of the Cr–Cr pairs at 7.77 Å and 2/3 at 8.20 Å)", "energy_meV_per_magnetic_atom": -5.4}, {"order": "spins opposed in 2/3 of the Cr–Cr pairs at 7.77 Å and 1/3 at 8.20 Å", "energy_meV_per_magnetic_atom": -5.1}, {"order": "spins opposed in none of the Cr–Cr pairs at 7.77 Å and all at 8.20 Å", "energy_meV_per_magnetic_atom": -1.2}, {"order": "parallel spins", "energy_meV_per_magnetic_atom": 0}]}, "ground_state": {"method": "r²SCAN", "program": "dft", "energy_above_hull_meV_per_atom": 17}, "notes_on_the_results": {"notes": ["By their coarse meshes of k-points, the list's energies can be several meV off.", "Spins are opposed in 2/3 of the Cr–Cr pairs at 7.77 Å and in 2/3 at 8.20 Å. The spins form alternating (012) layers, 5.6 Å apart. With its spins parallel, the net moment is 3.00 μB per formula unit, which counts the spin outside the spheres too.", "This is the lowest state found from five collinear starts. The list's distances and energies, per Cr, are from rougher runs with fewer k-points, on the structure relaxed from parallel spins. With the full k-points, and relaxed only where that promised a gain, this state lies 5.3 meV per Cr below parallel spins. Relaxing this order promised next to no gain, so its structure is the one to which the parallel start relaxed. The list leaves out the state without moments, which lies at +2800.", "Without a U, the gap in r²SCAN of a compound with moments on an open d shell can be several times too narrow."]}}